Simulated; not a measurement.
{"formula": "CuBF4", "space_group": "P2_1/c", "property": "band gap under pressure", "method": {"name": "r²SCAN, from cells of slightly less and more volume with the shape and atoms relaxed, at 0 K", "program": "dft", "known_error": "In our tests of r²SCAN on nine mostly stiff crystals without moments, the gap's dE/d ln V was on average 1.0 eV from the measured one and its dE/dP 7 meV per GPa, though a soft crystal's error per GPa can be many times that."}, "notes": ["The remaining notes are on the crystal's structure and ground state.", "r²SCAN puts Cu's and Ag's filled d levels too high, so such a compound's gap is typically 1 to 2 eV too narrow, and can close."], "caution": "Some of these results are doubtful; see the notes after them.", "values": {"gap_slope_with_pressure_meV_per_GPa": -50.0, "gap_slope_with_log_volume_eV": 0.81, "least_direct_gap_slope_with_log_volume_eV": 0.76, "hydrostatic_bulk_modulus_GPa": 16.2}, "structure": {"cell": {"a": 4.737, "b": 9.16, "c": 7.299, "beta": 115.96}, "sites": [["Cu", "4e", 0.0208, 0.0301, 0.1761], ["B", "4e", 0.3198, 0.1755, 0.6499], ["F", "4e", 0.0534, 0.1483, 0.4729], ["F", "4e", 0.3044, 0.0986, 0.8166], ["F", "4e", 0.3365, 0.1727, 0.1971], ["F", "4e", 0.4085, 0.6364, 0.8626]], "relaxed_in": "r²SCAN", "starting_structure": "a calculated one from the Alexandria database"}, "ground_state": {"method": "r²SCAN", "program": "dft", "energy_above_hull_meV_per_atom": 70, "band_gap_eV": 1.71, "magnetic_order": "none"}, "notes_on_the_results": {"notes": ["With 2% less and more volume (steps of 0.02 in ln V), and the shape and atoms relaxed, the pressure changes by +0.35 and −0.30 GPa, which is a bulk modulus of 16.2 GPa. Each 1% of volume changes a by 0.41%, b by 0.17% and c by 0.18%, and the angles too.", "The r²SCAN gap changes by −16 meV when squeezed and by +17 meV when stretched, so dE/d ln V is 0.81 eV and dE/dP is −50.0 meV per GPa.", "The least direct gap changes by −15 meV when squeezed and by +16 meV when stretched, so its dE/d ln V is 0.76 eV and its dE/dP is −47.0 meV per GPa.", "A slope of under 1 eV in the volume is within the method's error, so even its sign is unsure."]}, "run_times": {"this_property": ["r²SCAN relaxation in a fixed cell, 9 runs (24 atoms, 144 k-points): from 14 s (2 steps) to 37 s (5 steps) on 16 vCPUs (AMD EPYC), summing to 3.9 min.", "r²SCAN single point with band energies, 3 runs (24 atoms, 40 k-points): from 9 s to 11 s (both of those: bands at 49 k-points) on 16 vCPUs (AMD EPYC), summing to 30 s.", "Together these used 70 vCPU-minutes."]}}